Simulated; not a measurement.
{"formula": "Pu2Ir3Si", "space_group": "R-3m", "property": "altermagnetism and spin splitting", "method": {"name": "r²SCAN", "program": "dft", "known_error": "Its classing of a given order agreed with a second analysis for all 137 antiferromagnets in our tests, so it is as sure as the calculated order and structure."}, "notes": ["These values belong to the calculated collinear order, which may well not be the real one, and another order would have others.", "The values leave out spin–orbit coupling.", "The remaining notes are on the crystal's structure and ground state.", "A partly filled 5f shell has several states in r²SCAN, and a calculation can end in one that is up to 0.1 eV per atom above the lowest, with another gap and another ranking of the magnetic orders. In our tests, r²SCAN's volumes for metals with moments on plutonium ran from 6% too small to 10% too large.", "The moments on plutonium are the spins alone, without the orbital moment, which opposes the spin and is usually as large or larger. The real moments on plutonium, and their order, may be quite different, and in many such metals they vanish. With five 5f electrons plutonium's real moment is about 1 μB at most, and with six it is zero, so a larger spin here doesn't mean a larger real moment.", "DFT can miss strong correlation in the 5f bands of plutonium, so the real states at the Fermi level may be quite different.", "r²SCAN can give a metal moments that are too large, or that the real one lacks, and can choose the wrong order."], "caution": "The crystal's structure or ground state is in some doubt; see the notes after the results.", "values": {"is_altermagnet": false, "largest_spin_moment_within_a_sphere_μB": 4.4}, "structure": {"cell": {"a": 5.578, "c": 11.588}, "sites": [["Pu", "6c", 0, 0, 0.38], ["Ir", "9d", 0.5, 0, 0.5], ["Si", "3a", 0, 0, 0]], "relaxed_in": "r²SCAN", "starting_structure": "a calculated one from the Alexandria database"}, "ground_state": {"method": "r²SCAN", "program": "dft", "energy_above_hull_meV_per_atom": 0, "magnetic_order": "antiferromagnetic"}, "notes_on_the_results": {"notes": ["In the calculated order, spins are opposed in all of the Pu–Pu pairs at 2.78 Å and in 1/3 at 3.40 Å. The real crystal's pattern can be another.", "It isn't an altermagnet, since a translation takes one spin's atoms to the other's, which makes the two spins' bands the same at every k-point. None of the orders that were searched is one.", "The remaining notes are on the crystal's structure and ground state.", "In its magnetic order, a distortion shifts atoms by up to 0.01 Å, which is averaged out in the structure that is given."]}}